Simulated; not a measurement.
{"formula": "CuInCr4S8", "space_group": "R3m", "property": "Bader charges", "method": {"name": "r²SCAN, with Bader's analysis of the density", "program": "our DFT code", "known_error": "In our tests on over 100 crystals, our DFT code's and VASP's mean charges of an element differed by 0.01 e in the median, and by about 0.3 e at most, in perchlorates, where our DFT code's match a calculation with all the electrons."}, "notes": ["Sites are numbered by element in the order of the structure's list, and are given only where an element's atoms differ by 0.05 e or more.", "A Bader charge is not an oxidation state: in a salt it's usually smaller, and in an alloy it also counts how the atoms share the space.", "Our own script averages the atoms' charges, and gives any maximum of the density on a bond between two like atoms of a non-metal or metalloid to those atoms.", "Electrons between the atoms, as in an electride, count as an atom's unless the density has a maximum there.", "The remaining notes are on the crystal's structure and ground state.", "Without a U, r²SCAN can turn an insulating sulfide or selenide with moments into a metal, as r²SCAN did GaV₄S₈ in our tests, though most such metals had no gap in HSE06 either.", "r²SCAN can give a metal moments that are too large, or that the real one lacks, and can choose the wrong order."], "caution": "The crystal's structure or ground state is in some doubt; see the notes after the results.", "structure": {"cell": {"a": 7.081, "c": 17.882}, "sites": [["Cu", "3a", 0, 0, 0], ["In", "3a", 0, 0, 0.3686], ["Cr", "3a", 0, 0, 0.7447], ["Cr", "9b", 0.1631, 0.8369, 0.2063], ["S", "3a", 0, 0, 0.1309], ["S", "3a", 0, 0, 0.6121], ["S", "9b", 0.1612, 0.8388, 0.4645], ["S", "9b", 0.1705, 0.8295, 0.9471]], "relaxed_in": "r²SCAN", "starting_structure": "a calculated one from the Materials Project"}, "values": {"mean_charges_e": {"Cu": 0.62, "In": 1.42, "Cr": 1.38, "S": -0.95}, "charges_of_unlike_sites_e": {"Cr1": 1.32, "Cr2": 1.41, "S1": -0.92, "S2": -1.01, "S3": -0.96, "S4": -0.92}, "mean_basin_volumes_Å3": {"Cu": 14.3, "In": 14.4, "Cr": 10.6, "S": 23.5}}, "ground_state": {"method": "r²SCAN", "program": "our DFT code", "energy_above_hull_meV_per_atom": 111, "magnetic_order": "ferromagnetic"}, "notes_on_the_results": {"notes": ["The remaining notes are on the crystal's structure and ground state.", "The crystal lies 111 meV per atom above another structure of this formula, one built by analogy with a form of AgInCr₄S₈, in space group F-43m.", "The Cr ions lie on a symmetry axis and, by a rough count from the net moment, may have their d level partly filled, and no run started from a Jahn–Teller distortion that alternates from ion to ion. So r²SCAN could have missed a gap that needs such a distortion, or an order of the orbitals or charges."]}, "run_times": {"this_property": ["Our DFT code, r²SCAN single point with Bader charges (14 atoms, 392 k-points, spin-polarised): 53 s on 16 vCPUs (AMD EPYC)."]}}